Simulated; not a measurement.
{"formula": "CoSb(PO4)2", "space_group": "P-1", "property": "electric field gradients and quadrupole couplings", "method": {"name": "r²SCAN+U (U = 2.3 eV on Co)", "program": "dft", "known_error": "In our tests on 74 crystals, none a known magnet or with a U, 83 quadrupole couplings lay typically 10% from the measured ones, but small ones can be far off, and in four salts with nearly degenerate d orbitals Fe's Mössbauer splittings were mostly 1.6 to 3 times too large."}, "notes": ["The gradients are for atoms at rest. Vzz is the tensor's principal value of largest size. A coupling is the size of eQVzz/h, for the isotope's tabulated quadrupole moment Q (Stone, IAEA, INDC(NDS)-0833, 2021). A site's number counts its element's sites in the structure's order.", "Spin–orbit coupling is left out, which can move the gradients at and beside Sb. In our tests it moved some heavy elements' by next to nothing, and Bi's in Bi₂Se₃ by over half.", "The gradients are those of the magnetic state, whose order, uneven filling of the orbitals or slight distortion can give a site a gradient or an asymmetry that the structure's symmetry forbids. Where it makes a site's atoms differ, the largest is given. An NQR line leaves out the hyperfine field of that order, which would split it.", "The remaining notes are on the crystal's structure and ground state.", "In our tests on oxides, the gap in r²SCAN with a U missed measured ones by 0.5 eV on average, and was about as often too wide as too narrow.", "r²SCAN+U can choose the wrong magnetic order, or give one to a crystal that really has none."], "caution": "Some of these results are doubtful; see the notes after them.", "structure": {"cell": {"a": 4.863, "b": 9.871, "c": 12.564, "alpha": 89.55, "beta": 89.64, "gamma": 82.71}, "sites": [["Co", "2i", 0.1541, 0.2946, 0.115], ["Co", "2i", 0.1046, 0.2787, 0.6722], ["Sb", "2i", 0.2779, 0.824, 0.1054], ["Sb", "2i", 0.438, 0.7942, 0.6251], ["P", "2i", 0.0967, 0.3954, 0.369], ["P", "2i", 0.1873, 0.3963, 0.8815], ["P", "2i", 0.2765, 0.9205, 0.8576], ["P", "2i", 0.3548, 0.9103, 0.3888], ["O", "2i", 0.0941, 0.5457, 0.3683], ["O", "2i", 0.1403, 0.5499, 0.8766], ["O", "2i", 0.1079, 0.6537, 0.1201], ["O", "2i", 0.1957, 0.8427, 0.3052], ["O", "2i", 0.2001, 0.6436, 0.6264], ["O", "2i", 0.1307, 0.8296, 0.9364], ["O", "2i", 0.2751, 0.3184, 0.2745], ["O", "2i", 0.2836, 0.3265, 0.4611], ["O", "2i", 0.2064, 0.8695, 0.7422], ["O", "2i", 0.2337, 0.871, 0.5007], ["O", "2i", 0.1501, 0.0691, 0.8686], ["O", "2i", 0.3503, 0.3353, 0.9797], ["O", "2i", 0.2976, 0.0692, 0.3757], ["O", "2i", 0.3505, 0.3317, 0.7854], ["O", "2i", 0.3369, 0.1256, 0.6131], ["O", "2i", 0.4142, 0.1021, 0.1259]], "relaxed_in": "r²SCAN+U (U = 2.3 eV on Co)", "starting_structure": "a calculated one from the Materials Project"}, "values": {"sites": {"Co1": {"Vzz_1e21_V_per_m2": -7.05, "asymmetry": 0.43, "isotope": "59Co", "quadrupole_coupling_size_MHz": 71.6, "highest_NQR_line_MHz": 15.1}, "Co2": {"Vzz_1e21_V_per_m2": 9.33, "asymmetry": 0.25, "isotope": "59Co", "quadrupole_coupling_size_MHz": 94.7, "highest_NQR_line_MHz": 20.2}, "Sb1": {"Vzz_1e21_V_per_m2": -31.1, "asymmetry": 0.06, "Vzz_axis": "at 18° to its shortest bond (to O)", "isotope": "121Sb", "quadrupole_coupling_size_MHz": 409, "highest_NQR_line_MHz": 122}, "Sb2": {"Vzz_1e21_V_per_m2": -6.94, "asymmetry": 0.19, "Vzz_axis": "at 16° to its shortest bond (to O)", "isotope": "121Sb", "quadrupole_coupling_size_MHz": 91.1, "highest_NQR_line_MHz": 27.1}, "P1": {"Vzz_1e21_V_per_m2": -4.24, "asymmetry": 0.62}, "P2": {"Vzz_1e21_V_per_m2": 3.92, "asymmetry": 0.75}, "P3": {"Vzz_1e21_V_per_m2": -4.09, "asymmetry": 0.84}, "P4": {"Vzz_1e21_V_per_m2": -3.89, "asymmetry": 0.65}, "O1": {"Vzz_1e21_V_per_m2": 9.94, "asymmetry": 0.12, "isotope": "17O", "quadrupole_coupling_size_MHz": 6.15, "highest_NQR_line_MHz": 1.84}, "O2": {"Vzz_1e21_V_per_m2": 9.58, "asymmetry": 0.13, "isotope": "17O", "quadrupole_coupling_size_MHz": 5.93, "highest_NQR_line_MHz": 1.77}, "O3": {"Vzz_1e21_V_per_m2": 12.0, "asymmetry": 0.16, "isotope": "17O", "quadrupole_coupling_size_MHz": 7.42, "highest_NQR_line_MHz": 2.22}, "O4": {"Vzz_1e21_V_per_m2": 9.56, "asymmetry": 0.62, "isotope": "17O", "quadrupole_coupling_size_MHz": 5.92, "highest_NQR_line_MHz": 1.67}, "O5": {"Vzz_1e21_V_per_m2": 13.9, "asymmetry": 0.16, "isotope": "17O", "quadrupole_coupling_size_MHz": 8.61, "highest_NQR_line_MHz": 2.57}, "O6": {"Vzz_1e21_V_per_m2": -9.96, "asymmetry": 0.77, "isotope": "17O", "quadrupole_coupling_size_MHz": 6.16, "highest_NQR_line_MHz": 1.69}, "O7": {"Vzz_1e21_V_per_m2": -10.3, "asymmetry": 0.78, "isotope": "17O", "quadrupole_coupling_size_MHz": 6.39, "highest_NQR_line_MHz": 1.75}, "O8": {"Vzz_1e21_V_per_m2": 10.4, "asymmetry": 0.88, "isotope": "17O", "quadrupole_coupling_size_MHz": 6.44, "highest_NQR_line_MHz": 1.73}, "O9": {"Vzz_1e21_V_per_m2": 13.9, "asymmetry": 0.4, "isotope": "17O", "quadrupole_coupling_size_MHz": 8.6, "highest_NQR_line_MHz": 2.51}, "O10": {"Vzz_1e21_V_per_m2": 13.4, "asymmetry": 0.43, "isotope": "17O", "quadrupole_coupling_size_MHz": 8.3, "highest_NQR_line_MHz": 2.41}, "O11": {"Vzz_1e21_V_per_m2": 10.2, "asymmetry": 0.36, "isotope": "17O", "quadrupole_coupling_size_MHz": 6.33, "highest_NQR_line_MHz": 1.85}, "O12": {"Vzz_1e21_V_per_m2": 8.26, "asymmetry": 0.82, "isotope": "17O", "quadrupole_coupling_size_MHz": 5.11, "highest_NQR_line_MHz": 1.39}, "O13": {"Vzz_1e21_V_per_m2": 13.0, "asymmetry": 0.43, "isotope": "17O", "quadrupole_coupling_size_MHz": 8.05, "highest_NQR_line_MHz": 2.34}, "O14": {"Vzz_1e21_V_per_m2": 7.45, "asymmetry": 0.82, "isotope": "17O", "quadrupole_coupling_size_MHz": 4.61, "highest_NQR_line_MHz": 1.26}, "O15": {"Vzz_1e21_V_per_m2": 8.44, "asymmetry": 0.22, "isotope": "17O", "quadrupole_coupling_size_MHz": 5.22, "highest_NQR_line_MHz": 1.55}, "O16": {"Vzz_1e21_V_per_m2": 8.21, "asymmetry": 0.3, "isotope": "17O", "quadrupole_coupling_size_MHz": 5.08, "highest_NQR_line_MHz": 1.5}}}, "ground_state": {"method": "r²SCAN+U", "program": "dft", "energy_above_hull_meV_per_atom": 60, "magnetic_order": "ferrimagnetic", "kind_of_order_is_decided_in_this_method": false}, "notes_on_the_results": {"notes": ["By Löwdin's projections, Sb1's p orbital along the axis of Vzz holds 0.63 electrons, and the two across it 0.48 each on average; Sb2's p orbital along the axis of Vzz holds 0.56 electrons, and the two across it 0.55 each on average. These counts move charge from anions to cations, so they compare only between sites with like neighbours, and to about 0.03 electron. In our tests an imbalance of under 0.2 electron followed the gradient poorly.", "Where the asymmetry is near 1, Vzz's sign and axis say little.", "The remaining notes are on the crystal's structure and ground state.", "The crystal's relaxation moved far from the starting structure.", "The magnetic order is undecided, since the lowest states are too close to rank with confidence.", "The electrons with a U may settle in several states, and this is the lowest that a search found in this cell."]}, "run_times": {"this_property": ["r²SCAN+U single point with electric field gradients (48 atoms, 64 k-points, spin-polarised): 1.8 min on 16 vCPUs (AMD EPYC).", "r²SCAN+U single point (48 atoms, 64 k-points, spin-polarised): 2.2 min on 16 vCPUs (AMD EPYC).", "Together these used 64 vCPU-minutes."]}}